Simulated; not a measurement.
{"formula": "SrMgSi2", "space_group": "Pnma", "property": "optical response and colour of a metal", "method": {"name": "r²SCAN", "program": "dft", "known_error": "In our tests on 21 metals, its reflectance near 633 nm missed the measured one by 4 percentage points in the median, but by 19 to 28 in copper, TiN and AuAl₂, and in an earlier test by 38 in VN."}, "notes": ["The spectrum is that of independent particles, without local fields or spin–orbit coupling. The free electrons' damping isn't calculated, but taken as 0.1 eV. The transitions between bands are smeared by 0.1 eV, and their lifetimes, which would smooth peaks and dips, are left out.", "A reflectance is a flat surface's at normal incidence, and the colour is that of its mirror reflection in daylight. They and ε are means over polarisations. The film is free-standing and has that mean ε, and the sunlight is AM1.5G. The sphere is far smaller than the wavelength, and a value for a range is a mean over photon energy. The dip is the lowest clear local minimum from 390 to 750 nm, and its place is only rough.", "The lowest plasmon is taken as the first energy at which ε₁ rises through zero with an ε₂ under 2, or under 5 if that zero is sharp. The strongest peak of energy loss can lie far higher. Over 8 eV ε₁ often grazes zero, so the plasmon can be many eV wide, and another zero could have counted. Its energy hasn't been tested against measurement.", "The remaining notes are on the crystal's structure and ground state.", "A crystal with this formula and space group has been made, but this one began from another, predicted structure, and needn't have the same arrangement of atoms."], "caution": "The crystal's structure or ground state is in some doubt; see the notes after the results.", "values": {"unscreened_plasma_energy_of_free_electrons_eV": 2.3, "least_unscreened_plasma_energy_over_polarisations_eV": 1.8, "polarisation_of_plasmon_and_onset": "along b", "lowest_plasmon_eV": 13.32, "interband_onset_eV": null, "reflectance_percent": {"450 nm": 45, "550 nm": 41, "633 nm": 41, "650 nm": 41}, "permittivity_at_633_nm": {"ε1": 10, "ε2": 13}, "dip_in_reflectance": {"wavelength_nm": 650, "reflectance_percent": 41}, "interband_ε2": {"0.5 eV": 14, "0.75 eV": 16, "1 eV": 17, "1.25 eV": 15, "1.5 eV": 13, "2 eV": 13, "3 eV": 18, "5 eV": 7.6}, "colour_CIELAB": {"L*": 71, "a*": 1, "b*": -4, "C*": 4}, "sunlight_absorbed_by_an_opaque_piece_percent": 56, "daylight_through_a_10_nm_film_percent": 30, "width_of_hyperbolic_range_eV": 0.0, "absorption_of_a_small_sphere_in_water_um2_per_um3": {"400 to 700 nm": 10, "700 to 1350 nm": 5.4}, "mean_interband_ε2_from_800_to_2500_nm": 15}, "structure": {"cell": {"a": 8.245, "b": 3.925, "c": 11.223}, "sites": [["Sr", "4c", 0.1233, 0.25, 0.1307], ["Mg", "4c", 0.0152, 0.25, 0.6196], ["Si", "4c", 0.1813, 0.25, 0.8277], ["Si", "4c", 0.2141, 0.25, 0.4269]], "relaxed_in": "r²SCAN", "starting_structure": "a calculated one from the Alexandria database"}, "ground_state": {"method": "r²SCAN", "program": "dft", "energy_above_hull_meV_per_atom": 33, "magnetic_order": "none"}, "notes_on_the_results": {"notes": ["The free electrons' plasma energy is 2.30 eV (2.0 along a, 2.9 along b and 1.8 along c). The plasmon is given for light polarised along b, where the crystal conducts best. That polarisation's ε₁ first rises through zero at 0.57 eV, but with an ε₂ of 20 that is too damped to count as a plasmon. The lowest zero that is sharp, or has little loss, is the plasmon at 13.32 eV.", "Up to 8 eV, the mean ε₂ of the transitions between bands has local peaks of 17 at 0.9 eV and 20 at 3.3 eV. For light polarised along b, the ε₂ of the transitions between bands is already over 1 at 0.3 eV, the lowest energy that is looked at, so no onset is given. A clear window, in which it stays under 1 just above the plasmon, is looked for only where the plasmon lies under 5 eV.", "At 633 nm, depending on the polarisation, it reflects 39% along a, 41% along b and 43% along c, a contrast of 4 points.", "The absorption of a small sphere of it in water has no strong, clear peak between 0.5 and 5 eV, but rises to 66 μm² per μm³ by 5 eV. The sphere's plasmon needs ε₁ near −3.5 and a small ε₂.", "From 3.35 eV to 3.70 eV, ε₁ is negative for one polarisation and positive for another, and that is the widest of several such stretches. But to count as hyperbolic it has to be larger in size than ε₂ in both, and no such range is 0.05 eV wide. Within that stretch it comes nearest at 3.41 eV, where ε is 0.79 + 13i along a, −3.9 + 30i along b and 2.1 + 16i along c.", "The remaining notes are on the crystal's structure and ground state.", "The crystal lies 33 meV per atom above another structure of this formula, one from the Materials Project in space group Pnma too but with its atoms arranged differently."]}, "run_times": {"this_property": ["r²SCAN single point with independent-particle optics (16 atoms, 168 k-points, 84-point k-mesh for the optics, 180 bands, k·p interpolation between the k-points): 2.0 min on 4 vCPUs (AMD EPYC)."]}}